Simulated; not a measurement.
{"step": "Rh(Me-amd)(CO)2* + H* → Rh(CO)2* + HMe-amd*", "abbreviations": {"HMe-amd": "N,N'-dimethylacetamidine, C4H10N2", "Me-amd": "N,N'-dimethylacetamidinate, C4H9N2"}, "face": "RhAl(110)", "about": "Part of a network of reactions for the thermal atomic layer deposition of RhAl on itself. The slab was cut from the crystal at rev-vdW-DF2's lattice (a = 2.990 Å), and is 6.4 Å thick, with its lowest 50% of atoms held and Al and Rh outermost. In rev-vdW-DF2 it had the lowest surface energy of 8 endings of 5 low-index faces that aren't polar, each in its smallest cell, at chemical potentials midway between those of the film's equilibria with its two neighbouring solids. In rev-vdW-DF2's tests of this slab with Cl, CO and an adatom, a finer k-mesh than the energies' moved an energy of adsorption by up to 0.04 eV (2.3%), a wider cell (where the site was the same) by 0.009 eV (0.5%), and more held layers by 0.06 eV (3.7%), where the percentages are of those energies' mean size.", "method": "Plane-wave PAW DFT in our DFT code. rev-vdW-DF2 made the structures and vibrations, from starts that learned potentials proposed, and r²SCAN+rVV10, optB88-vdW and RPBE are single points on those structures. optB88-vdW is close kin to rev-vdW-DF2, so their agreement shows little, and RPBE has no dispersion, so it binds large fragments too weakly. A star marks what is adsorbed. Each fragment is alone in its cell on a clean face, where a film that grows is crowded and rough. Energies are electronic, with no zero-point energy unless they say so. The slab is Al56Rh56, with its lowest 56 atoms held, in a cell of 1.77 nm² by 25 Å, with a dipole correction. Its k-mesh is 2×2 shifted for structures and 2×2 shifted for energies, which are extrapolated from a Gaussian smearing of 0.2 eV. Each energy had a search for lower electronic states. rev-vdW-DF2's also tested for a magnet, and the other methods have spin only where it found one. Wavenumbers are with the slab held still, so by the reduced mass the stretch of a bond to one of its atoms is too low, by up to about half where that atom is much the lighter. Reactants and products are each at their lowest found, and apart, from runs that aren't among those timed here. For a metal complex that any cycle doses, a whole silane, H2, O2, O3 and N2O, that is only among the forms in which it lands from the gas. Atoms count as bonded within 1.22 times the sum of their covalent radii plus 0.1 Å, and hollows of different stacking aren't told apart.", "search": "The learned potential PET-MAD began 64 scans, and refined the lowest. Another learned potential climbed from 32 copies of the lowest tops. DFT tried 2 of the lowest paths, and a lower one may exist. Moves between sites and conformers are taken to be faster than the step. One calculator jumped between all these structures, which is the likely cause of any warning on its trajectory's energy.", "known_errors": ["Against 15 barriers of small molecules on Ru, Rh, Ir and NiAl, derived from measurements (three are those of functionals that match molecular beams, one of them RPBE), the mean absolute error was 0.41 eV (46% of the mean size) in rev-vdW-DF2, 0.50 (55%) in r²SCAN+rVV10, 0.35 (39%) in optB88-vdW and 0.16 (18%) in RPBE. On average rev-vdW-DF2 put the 7 from the gas 0.56 eV (77%) too low, the 5 splittings on the surface 0.29 eV (31%) too low and the 3 recombinations 0.28 eV (22%) too high. In rev-vdW-DF2, 29 differences between them of over 0.2 eV (0.87 on average) were 58% off, and 86% had the right sign. So rev-vdW-DF2 missed our pass mark (0.2 eV and 25%, with differences under 50% off and 85% right in sign). RPBE met it. Trends between faces are barely tested. No measured case had a halogen, a precursor or a large ligand, or was on Mo or a silicide.", "In all 26 whole reactions that were checked against tabulated enthalpies (of metal halides, carbonyls and RuO₄), all four methods put the way from the gaseous precursor to the film too far uphill, by a mean 1.6 to 1.9 eV a molecule (47% to 57% of the mean size). Their spread doesn't show this error, and how it's shared among the steps is unknown.", "A random 162 steps were searched again on PET-MAD alone, about three times as hard and from another seed. In rev-vdW-DF2 its top was over 0.1 eV lower (about 14% of a typical barrier) in 24, and that much higher in 11. Only 10 of the lower ones were converged saddles that lead to the products, and those were at most 0.5 eV lower.", "As a test of the program alone, VASP made r²SCAN+rVV10 single points on the same structures for 1099 steps of smaller fragments without spin. Its barriers differed from our DFT code's by a mean 0.004 eV (0.6% of their mean size), and by at most 0.03."], "outcome": "The top is a saddle that was converged on DFT's forces, with a negative curvature along its mode. DFT relaxations from its two sides gave the structures before and after it. Those could stop at 0.05 eV/Å, so either may be a shelf and no true minimum. It's the highest point of a path of several stages, not all of which DFT followed.", "top_above_the_reactants_eV": {"rev-vdW-DF2": 1.17, "r²SCAN+rVV10": 1.29, "optB88-vdW": 1.18, "RPBE": 1.06, "range": "0.23 eV, 20% of their mean size (0.12 eV without RPBE)"}, "reaction_energy_eV": {"rev-vdW-DF2": -0.24, "r²SCAN+rVV10": -0.18, "optB88-vdW": -0.24, "RPBE": -0.04, "range": "0.20 eV, 114% of their mean size (0.06 eV without RPBE)", "signs": "agree"}, "rates": {"about": "By transition-state theory, at kT/h over the highest in free energy of the top and the two sides, with no tunnelling, diffusion or count of equivalent paths. Where two fragments meet, a constant is per site, and is to be multiplied by both coverages. The adsorbate's atoms vibrate harmonically on a rigid slab, with imaginary modes and those under 50 cm⁻¹ raised to that, which understates the entropy of what is loosely bound.", "°C": [200, 300, 400], "forward": {"rev-vdW-DF2_zero_point_change_to_the_top_eV": -0.05, "rev-vdW-DF2_prefactor_over_the_top_at_300_°C_per_s": "3.7e+13", "log10_rate_constant_per_s": {"rev-vdW-DF2": [1.6, 3.7, 5.2], "r²SCAN+rVV10": [0.4, 2.7, 4.4], "optB88-vdW": [1.5, 3.6, 5.2], "RPBE": [2.7, 4.7, 6.1], "range": [2.3, 2.0, 1.7], "range_without_RPBE": [1.2, 1.0, 0.8]}}, "backward": {"rev-vdW-DF2_zero_point_change_to_the_top_eV": -0.21, "rev-vdW-DF2_prefactor_over_the_top_at_300_°C_per_s": "3.0e+14", "log10_rate_constant_per_s": {"rev-vdW-DF2": [1.5, 3.9, 5.5], "r²SCAN+rVV10": [0.9, 3.4, 5.1], "optB88-vdW": [1.4, 3.8, 5.5], "RPBE": [4.8, 6.6, 7.8], "range": [3.9, 3.2, 2.7], "range_without_RPBE": [0.6, 0.5, 0.4]}}}, "in_rev-vdW-DF2": {"apart": {"Rh(Me-amd)(CO)2*": "Rh to 2 Al and 2 Rh; N to 1 Al; N to 1 Rh; C to 1 Rh", "H*": "H to 1 Al and 2 Rh", "Rh(CO)2*": "Rh to 2 Al and 2 Rh; C to 1 Rh (×2)", "HMe-amd*": "N to 1 Al and 1 Rh; C to 1 Rh; N to 1 Al"}, "along_the_path": {"before": {"eV_against_the_top_on_the_structures_mesh": -0.65, "parting_Rh1–N12_Å": 2.15, "forming_N6–H21_Å": 3.5, "bonded": "Rh to 2 Al and 2 Rh; N to 1 Rh; C to 1 Rh; H to 1 Al and 2 Rh"}, "top": {"eV_against_the_top_on_the_structures_mesh": 0.0, "parting_Rh1–N12_Å": 2.12, "forming_N6–H21_Å": 1.51, "bonded": "Rh to 2 Al and 2 Rh; N to 1 Rh; C to 1 Rh; H to 1 Rh"}, "after": {"eV_against_the_top_on_the_structures_mesh": -0.88, "parting_Rh1–N12_Å": 2.12, "forming_N6–H21_Å": 1.02, "bonded": "Rh to 2 Al and 2 Rh; C to 1 Rh"}}, "at_the_top": {"bonds_to_the_slab_Å": {"Rh1–Al(s)": [2.41, 2.67], "Rh1–Rh(s)": [2.81, 2.88], "N12–Rh(s)": [2.39], "C19–Rh(s)": [1.98], "H21–Rh(s)": [1.74]}, "own_bonds_Å": {"C2–N6": 1.46, "N6–C7": 1.32, "C7–C8": 1.5, "Rh1–N12": 2.12, "C7–N12": 1.37, "N12–C13": 1.47, "Rh1–C17": 1.89, "C17–O18": 1.15, "Rh1–C19": 2.1, "C19–O20": 1.18}, "bader_charge_e": -0.79, "bader_charges_e": {"Rh1": -0.13, "C2": 0.34, "N6": -1.07, "C7": 0.97, "C8": 0.01, "N12": -1.02, "C13": 0.31, "C17": 0.96, "O18": -1.11, "C19": 0.81, "O20": -1.11}, "work_function_eV": {"clean": 5.02, "with_it": 4.46}, "d_band_centre_of_the_bonded_atoms_when_clean_eV": -1.62, "largest_move_of_a_slab_atom_Å": 0.17, "wavenumbers_cm-1": "702i 41 48 54 66 73 90 96 105 109 140 149 156 168 210 229 274 305 314 340 366 377 397 414 433 462 488 519 549 580 655 776 863 958 999 1015 1078 1086 1105 1123 1136 1318 1349 1378 1393 1409 1414 1428 1433 1439 1449 1516 1813 1985 2885 2914 2935 2952 2975 2978 2987 2996 3055", "structure_Å": "Rh1 0.00 0.00 1.87; C2 -2.13 -2.93 3.57; H3 -2.09 -2.57 4.61; H4 -3.09 -2.63 3.14; H5 -2.10 -4.04 3.57; N6 -1.07 -2.33 2.78; C7 0.21 -2.54 3.05; C8 0.71 -3.60 3.98; H9 1.13 -3.16 4.91; H10 -0.09 -4.29 4.26; H11 1.52 -4.17 3.50; N12 1.09 -1.76 2.35; C13 2.45 -1.67 2.91; H14 2.43 -1.37 3.97; H15 3.01 -0.91 2.34; H16 2.99 -2.62 2.82; C17 0.85 1.16 3.10; O18 1.43 1.92 3.75; C19 -1.63 1.33 1.94; O20 -2.29 1.59 2.88; H21 -1.35 -2.81 1.38; Al(s) -1.44 -1.10 -0.09; Al(s) 1.20 0.78 -0.07; Rh(s) -1.40 1.55 -0.01; Rh(s) 1.07 -1.88 -0.03; Rh(s) -1.35 -3.65 -0.15"}}, "notes": ["Whatever has over nine atoms other than H is in a wider cell than the rest. Each energy is taken against its own cell's clean slab."], "run_times": ["a search for a fragment's poses with the learned potential PET-MAD (132 atoms): 2,529 s on 16 vCPUs (Intel Xeon).", "a search for a step's saddles with the learned potential PET-MAD (133 atoms): 4,939 s on 16 vCPUs (AMD EPYC).", "rev-vdW-DF2 search for a saddle and its ends in our DFT code, with the learned potential PET-MAD choosing the steps, 2 runs (133 atoms): 988 to 1,335 s each on 16 vCPUs (AMD EPYC).", "rev-vdW-DF2 relaxation of a slab in our DFT code (112 atoms): 67 s on 16 vCPUs (AMD EPYC).", "rev-vdW-DF2 single point on a slab in our DFT code, with a search for lower electronic states, 3 runs (112 to 133 atoms): 44 to 496 s each on 16 vCPUs (AMD EPYC).", "r²SCAN+rVV10 single point on a slab in our DFT code, with a search for lower electronic states, 2 runs (112 to 133 atoms): 196 to 207 s each on 16 vCPUs (AMD EPYC).", "optB88-vdW single point on a slab in our DFT code, with a search for lower electronic states, 2 runs (112 to 133 atoms): 58 to 127 s each on 16 vCPUs (AMD EPYC, Intel Xeon).", "RPBE single point on a slab in our DFT code, with a search for lower electronic states, 2 runs (112 to 133 atoms): 43 to 45 s each on 16 vCPUs (AMD EPYC).", "searches for saddles and their ends with a learned potential, and not DFT (133 atoms): 12 s on one shared H100.", "rev-vdW-DF2 force constants of an adsorbate by finite differences in our DFT code, 4 runs (133 atoms): 776 to 1,474 s each on 16 vCPUs (AMD EPYC)."]}